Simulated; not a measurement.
{"material": "amorphous Zr₅₁Pb₄₉ oxide", "nominal_atomic_percent": {"O": 60.16, "Pb": 19.52, "Zr": 20.32}, "how_its_cells_were_made": "The learned potential PET-MAD-S 1.6 cooled 6 melts of about 98 atoms (starting temperature 3900 to 4400 K) at 87 to 96 K/ps, with its pressure corrected to DFT's, to 45% of their starting temperature, and then to 300 K in a few ps. VASP, in r²SCAN+rVV10 without spin, then relaxed each glass's atoms and volume at 0 K. Springs kept the hot anions from pairing. So fast a quench leaves more disorder than a real glass has, and the composition may really crystallise or unmix.", "cell": "Number 4 of 6. One cell's values scatter about the glass's.", "atoms_in_the_cell": {"O": 59, "Pb": 19, "Zr": 20}, "structure": {"method": "A learned potential's quench, last relaxed in r²SCAN+rVV10 by our DFT code.", "cubic_cell_side_angstrom": 11.77, "positions_angstrom": {"O": [[6.29, 4.8, 11.46], [3.94, 1.81, 1.01], [11.13, 7.55, 10.48], [7.88, 1.34, 9.03], [8.47, 9.07, 1.26], [0.82, 8.63, 7.63], [0.67, 4.78, 3.72], [6.37, 1.59, 11.22], [7.84, 9.25, 5.61], [9.89, 3.02, 3.27], [0.9, 11.66, 3.09], [11.32, 3.76, 9.28], [7.99, 0.26, 0.99], [5.96, 11.53, 6.08], [7.35, 9.53, 10.07], [10.69, 0.73, 1.17], [0.29, 10.21, 9.73], [3.02, 1.08, 9.22], [3.09, 3.65, 4.39], [8.63, 6.46, 8.62], [0.98, 2.56, 7.15], [11.75, 1.63, 10.58], [8.83, 3.6, 10.73], [8.96, 0.76, 5.97], [8.03, 10.59, 3.45], [1.31, 2.36, 1.96], [2.17, 8.36, 11.49], [1.69, 5.27, 6.78], [1.94, 11.01, 7.15], [1.65, 11.53, 0.23], [3.32, 0.63, 3.74], [9.46, 2.83, 7.75], [5.58, 7.57, 1.39], [11.49, 11.58, 5.82], [10.97, 3.96, 5.86], [2.23, 3.7, 9.86], [10.9, 9.92, 0.8], [0.53, 1.94, 4.74], [5.67, 9.41, 3.7], [5.61, 11.23, 9.25], [1.35, 6.19, 9.43], [8.33, 6.95, 11.32], [4.14, 8.21, 5.6], [3.56, 10.43, 1.83], [4.34, 10.12, 7.32], [11.15, 0.85, 8.24], [6.27, 8.33, 7.56], [9.99, 0.32, 3.62], [6.8, 4.63, 8.51], [10.03, 9.85, 7.0], [5.5, 2.02, 7.63], [3.23, 1.24, 6.2], [3.25, 8.28, 8.73], [2.01, 9.83, 4.86], [9.48, 0.07, 10.51], [10.42, 9.4, 3.68], [5.56, 7.6, 10.39], [6.08, 10.36, 0.33], [7.52, 3.4, 5.75]], "Pb": [[9.36, 8.5, 9.21], [7.27, 6.35, 6.91], [10.26, 5.02, 4.05], [3.89, 8.37, 3.01], [10.32, 7.63, 0.77], [2.38, 4.24, 2.36], [4.68, 2.09, 4.79], [0.56, 4.77, 10.96], [3.16, 5.48, 8.4], [7.49, 2.88, 0.78], [3.39, 10.22, 11.41], [4.42, 2.58, 10.73], [7.79, 11.25, 7.61], [0.74, 9.43, 2.83], [4.48, 6.23, 11.75], [11.22, 5.43, 7.74], [7.78, 8.33, 3.46], [5.87, 11.39, 2.34], [8.01, 1.85, 4.18]], "Zr": [[1.37, 3.81, 5.44], [11.5, 11.46, 11.31], [11.36, 1.65, 2.84], [10.82, 1.84, 6.44], [5.78, 9.54, 5.78], [6.9, 8.47, 0.08], [9.84, 2.04, 9.61], [4.31, 0.43, 7.76], [2.59, 0.66, 1.85], [2.67, 9.05, 6.74], [1.21, 8.2, 9.78], [7.79, 5.3, 10.24], [1.78, 0.1, 5.12], [7.31, 2.9, 7.62], [1.28, 2.13, 9.07], [11.76, 10.57, 7.69], [5.26, 9.13, 9.04], [9.41, 10.95, 1.92], [9.58, 10.55, 5.07], [7.33, 11.65, 10.79]]}}, "density": {"method": "The volume that VASP's r²SCAN+rVV10 gave after the learned potential's quench.", "known_error": "It was 4% from the measured density (root mean square) in 45 oxide glasses and dense films.", "g_per_cm3": 6.83}, "thermal_conductivity": {"method": "Calculated by the harmonic theory of Allen and Feldman, in r²SCAN+rVV10 without spin, by our plane-wave PAW DFT code. That relaxed the cell's atoms again at its volume, to 0.003 eV/Å, and found its force constants by perturbation theory, at 500 eV and Γ. They were interpolated to 4×4×4 wavevectors, with the long-ranged forces of the Born charges. A mode's diffusivity sums its couplings to the others by the heat flux, and we gave that sum's delta function a Gaussian's standard deviation of 0.93 meV, which is four spacings of the lower half of the modes. The modes have Bose–Einstein statistics, and the structure is frozen at every temperature. Anharmonicity, the long free paths of sound waves, any electrons' heat and a film's interfaces are left out.", "known_error": "It usually reads low, and it failed its check on films. For about 55 bulk oxide glasses at room temperature, it gave a median 0.8 of the measured value, and 0.65 to 1.1 for eight in ten. About a quarter of those were measured as diffusivities, which we multiplied by our own heat capacities. For 19 oxide and nitride films the median was 0.8 too, but that range was 0.5 to 1.6, and it predicted the changes between one laboratory's films no better than assuming none. In–Zn and In–Ga–Zn oxides read 0.45 to 0.75, and no oxide of Hf or Zr could be checked. Other temperatures are nearly unchecked, and the cold values can be much lower still, as Si₃N₄'s was at 100 K.", "cautions": ["Some of these results are doubtful; see the notes after them."], "at_300_k_w_per_m_k": 0.52, "along_x_y_and_z_at_300_k_w_per_m_k": [0.607, 0.397, 0.556], "by_temperature_w_per_m_k": {"100 K": 0.258, "150 K": 0.359, "200 K": 0.433, "250 K": 0.485, "300 K": 0.52, "400 K": 0.563, "500 K": 0.586, "600 K": 0.599}, "notes_on_the_results": {"cautions": ["In this cell, some interpolated modes away from Γ are imaginary, and are left out."]}}, "dielectric_response": {"method": "Perturbation theory in r²SCAN+rVV10 by our DFT code, on a shifted 2×2×2 mesh, with the ions' part from the harmonic modes at Γ. One soft mode can dominate that part in a cell.", "known_error": "These weren't themselves checked against measurements. In 356 oxide cells both constants were a median 2% above those of a method in VASP, whose static constant erred by about 25% against measured oxides. That one was 1.6 to 1.8 times too high for five of nine films with much La or Zr, and only 0.4 to 0.6 of the four highest measured constants, those of Nb₂O₅, SrTa₂O₆, LaLuO₃ and a bismuth borate.", "electronic_dielectric_constant": 4.75, "static_dielectric_constant": 25.4, "mean_born_charges_e": {"O": -2.61, "Pb": 2.89, "Zr": 4.97}}, "run_times": ["r²SCAN+rVV10 relaxation, perturbation theory with a field and Allen–Feldman sums in our DFT code (98 atoms): 782 s on 16 vCPUs (AMD EPYC)."]}